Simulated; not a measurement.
{"series": "Al(N(CH3)2)(CH3O)*, on the clean faces of conductors", "what_changes": "the face", "about": "These values are gathered from the members' own records, and the series may have further members that aren't given here. A pair of members is compared in the methods that have both. The methods disagree on it if two put it in opposite orders, each by more than any stated margin, and it's otherwise too close to tell if one is within that margin. Signs are counted likewise. A percentage is null where the mean size is within the margin. Agreement between methods doesn't show that they're right.", "quantities": [{"quantity": "the energy of Al(solid) + 3 CH4(g) + NH3(g) + H2O(g) → Al(N(CH3)2)(CH3O)* + 4 H2(g), in eV", "methods_and_checks": ["Plane-wave PAW DFT. rev-vdW-DF2 made the structures and vibrations, from starts that learned potentials proposed, and r²SCAN+rVV10, optB88-vdW and RPBE are single points on those structures. optB88-vdW is close kin to rev-vdW-DF2, so their agreement shows little, and RPBE has no dispersion, so it binds large fragments too weakly. A star marks what is adsorbed. Each fragment is alone in its cell on a clean face, where a film that grows is crowded and rough. Energies are electronic, with no zero-point energy unless they say so. Against 9 binding energies of H, O and small molecules on Ru, Rh and Ir, derived from measurements, the mean absolute error was 0.33 eV (29% of the mean size) in rev-vdW-DF2, 0.49 (43%) in r²SCAN+rVV10, 0.33 (29%) in optB88-vdW and 0.29 (25%) in RPBE. In rev-vdW-DF2, all of them were too strong. RPBE's error is mostly that of NH₃ and two alkanes, which it binds too weakly or not at all. In rev-vdW-DF2, 7 differences between them of over 0.2 eV (0.61 on average) were 25% off, and 100% had the right sign. So rev-vdW-DF2 missed our pass mark (0.2 eV and 25%, with differences under 50% off and 85% right in sign). Trends between faces are barely tested. No measured case had a halogen, a precursor or a large ligand, or was on Mo or a compound. In all 26 whole reactions that were checked against tabulated enthalpies (of metal halides, carbonyls and RuO₄), all four methods put the way from the gaseous precursor to the film too far uphill, by a mean 1.6 to 1.9 eV a molecule (47% to 57% of the mean size). Their spread doesn't show this error, and how it's shared among the steps is unknown."], "members": [{"member": "Al₃Ta(110)", "rev-vdW-DF2": 0.26, "r²SCAN+rVV10": 0.51, "optB88-vdW": 0.01, "RPBE": 1.92}, {"member": "D0₂₃-ZrAl₃(110)", "rev-vdW-DF2": 0.08, "r²SCAN+rVV10": 0.34, "optB88-vdW": -0.17, "RPBE": 1.7}], "agreement": {"margin": 0.05, "all methods but RPBE": {"on_each_member's_sign": {"agree": 0, "disagree": 1, "too_close_to_tell": 1}, "on_each_pair's_order": {"agree": 1, "disagree": 0}}, "all methods": {"on_each_member's_sign": {"agree": 0, "disagree": 1, "too_close_to_tell": 1}, "on_each_pair's_order": {"agree": 1, "disagree": 0}}, "r²SCAN+rVV10 against rev-vdW-DF2": {"on_each_member's_sign": {"agree": 2, "disagree": 0}, "on_each_pair's_order": {"agree": 1, "disagree": 0}, "mean_difference": 0.255, "mean_absolute_difference_as_percent_of_the_mean_size": 150.0, "mean_absolute_difference_in_changes_between_members_as_percent_of_their_mean_size": 5.6}, "optB88-vdW against rev-vdW-DF2": {"on_each_member's_sign": {"agree": 0, "disagree": 1, "too_close_to_tell": 1}, "on_each_pair's_order": {"agree": 1, "disagree": 0}, "mean_difference": -0.25, "mean_absolute_difference_as_percent_of_the_mean_size": 147.1, "mean_absolute_difference_in_changes_between_members_as_percent_of_their_mean_size": 0.0}, "RPBE against rev-vdW-DF2": {"on_each_member's_sign": {"agree": 2, "disagree": 0}, "on_each_pair's_order": {"agree": 1, "disagree": 0}, "mean_difference": 1.64, "mean_absolute_difference_as_percent_of_the_mean_size": 964.7, "mean_absolute_difference_in_changes_between_members_as_percent_of_their_mean_size": 22.2}}}]}